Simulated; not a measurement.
{"formula": "MgZrNi2Bi2", "space_group": "I-42d", "property": "Pockels effect", "method": {"name": "r²SCAN perturbation theory for χ⁽²⁾, the Raman tensors, the Born charges and the vibrations at Γ, in a clamped cell at 0 K and at low optical frequency", "program": "The DFT code, with our own scripts for combining those by Veithen, Gonze and Ghosez's formula", "known_error": "The error of these figures isn't known, since our tests against measurement counted no such run."}, "notes": ["If spin–orbit coupling, which this response leaves out, makes the real gap narrower than r²SCAN's is without it, the electrons' response is probably larger, and if it closes or inverts the gap these values don't hold.", "The remaining notes are on the crystal's structure and ground state.", "Without spin–orbit coupling, the gap in r²SCAN of a compound of Pb, Bi or Po can be far wider than the real one, as it is in PbTe and Bi₂Te₃."], "caution": "Some of these results are doubtful; see the notes after them.", "structure": {"cell": {"a": 6.218, "c": 12.434}, "sites": [["Mg", "4a", 0, 0, 0], ["Zr", "4b", 0, 0, 0.5], ["Ni", "8d", 0.2651, 0.25, 0.125], ["Bi", "8c", 0, 0, 0.2447]], "relaxed_in": "r²SCAN", "starting_structure": "a calculated one from the Open Quantum Materials Database"}, "values": {"largest_r_pm_per_V": null, "largest_n3r_pm_per_V": null, "largest_n3r_over_the_permittivity_along_the_field_pm_per_V": null}, "ground_state": {"method": "r²SCAN", "program": "dft", "energy_above_hull_meV_per_atom": 0, "magnetic_order": "none"}, "notes_on_the_results": {"notes": ["This run failed a check, so its figures are only in these notes, as calculated, and aren't given as values. In r²SCAN the gap is only 0.28 eV, under our limit of 0.3 eV, below which a response of third order may be far off. In r²SCAN the least direct gap is only 0.31 eV, under our limit of 0.7 eV, below which a response of third order depends strongly on the gap, and may not be converged.", "The electrons' response keeps r²SCAN's own gap, which is about 0.3 eV on its k-mesh, though a mesh can miss the band edges. The cell is clamped, as above its acoustic resonances, so the part that a piezoelectric strain adds is left out.", "r in pm/V, with its electrons' and its ions' parts in brackets, and x, y and z along a, b and c: r₄₁ = +12.0 (+12.9, −0.82), r₆₃ = +12.0 (+12.8, −0.80), and symmetry gives the rest.", "The largest coefficient for any polarisation of the light and direction of the field is 13.9 pm/V, for light polarised at θ = 55° from z and φ = 45° from x, and a field at θ = 55° from z and φ = 45° from x. The clamped permittivity along that field is 30.3.", "Of that coefficient, taken as positive, the electrons give +14.8 pm/V and the ions −0.94. The ions' largest parts come from the vibrations at 201 cm⁻¹ (−0.20 pm/V, with its kinetic energy 60% on Ni and 31% on Zr), 212 cm⁻¹ (−0.20 pm/V, with 46% on Zr and 40% on Ni) and 82 cm⁻¹ (−0.13 pm/V, with 83% on Bi and 10% on Zr).", "The electrons' refractive index n at low frequency is 4.975 for light polarised across c and 4.959 along it. A field E changes the refractive index n by −n³rE/2.", "The product n³r reaches 1703 pm/V, for about the same light and field as r.", "The ratio of n³r to the clamped permittivity along the field reaches 56.3 pm/V, for about the same light and field as r."]}, "run_times": {"this_property": ["r²SCAN DFPT Raman tensors and χ⁽²⁾ with their ground state (12 atoms, 4×4×4 k-mesh, 7×7×7 k-mesh for the density and further k-points of its own for the field's response): 28 min on 16 vCPUs (Intel Xeon).", "r²SCAN DFPT Γ-point phonons, permittivity and Born charges with their ground state (12 atoms, 144 k-points, 10×10×10 k-mesh for the density and further k-points of its own for the field's response): 2.4 min on 16 vCPUs (Intel Xeon).", "Together these used 8.2 vCPU-hours."]}}